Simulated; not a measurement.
{"formula": "Rb2Tl2Br5", "space_group": "Ima2", "property": "orbital make-up of the electronic states", "method": {"name": "r²SCAN+rVV10, with Löwdin's projections of the states", "program": "our DFT code", "known_error": "In our tests on 61 crystals, our DFT code and VASP agreed within 0.05 eV on a centre and 1 point on a share nine times in ten, but another choice of orbitals often changes a share by 10 to 60% of itself, and typically moves a centre by 0.1 eV, or by 0.3 for an early metal's d and 0.7 for a metal's p."}, "notes": ["Our DFT code projects the states on free atoms' orbitals, made orthogonal by Löwdin's method, and our own script averages over energy, so counts and shares are approximate.", "A shell's centre is the mean energy of the middle 80% of its filled states, over all its element's atoms, and its marks are the means around their 10% and 90% points. Its count includes its share of the bonds, so a formally empty shell has one too.", "Energies are from the Fermi level, and states are counted down to −17 eV. A shell may have gaps between its marks, so its centre is a mean and needn't be a level. Weight in a distant band can pull a mark far out, and the centre too.", "Densities of states are of both spins, and are converged to about 5%, except beside narrow peaks and in dips. Those at the Fermi level are averaged over about 0.1 eV, so beside a steep edge they take in its tail.", "The empty d shell of Rb isn't projected on, though those of Ca, Sr and Ba are. So the other atoms' figures take in part of that weight, and can read up to about a fifth higher than they would beside one of those three.", "The rest of the states lies in shells that aren't named, such as most elements' outer s, or in no orbital, as between the atoms. Most metals' empty p shells aren't projected on, so their neighbours' counts and shares take in part of that weight.", "These states are calculated without spin–orbit coupling, which would split Br 4p, Rb 4p and Tl 6p."], "values": {"filled_shells": {"Rb 4p": {"electrons_per_atom": 6.0, "centre_eV": -10.9, "lower_mark_eV": -10.9, "upper_mark_eV": -10.8}, "Tl 6s": {"electrons_per_atom": 1.7, "centre_eV": -4.76, "lower_mark_eV": -7.2, "upper_mark_eV": -0.9}, "Tl 6p": {"electrons_per_atom": 1.0, "centre_eV": null, "lower_mark_eV": null, "upper_mark_eV": -2.0}, "Br 4p": {"electrons_per_atom": 5.5, "centre_eV": -2.53, "lower_mark_eV": -4.2, "upper_mark_eV": -1.7}}, "states_at_the_fermi_level_per_eV_per_atom": 0.12, "mean_states_per_eV_per_atom_in_ranges_from_the_fermi_level": {"−1.5 to 0 eV": 0.21, "−0.3 to 0 eV": 0.11, "0 to 0.3 eV": 0.16, "0 to 1.5 eV": 0.074}, "shares_at_the_fermi_level_percent": {"Br 4p": 52, "Tl 6s": 38, "Tl 6p": 6, "the rest": 4}, "states_at_the_fermi_level_per_eV_per_atom_of_its_element": {"Tl 6s": 0.2, "Tl 6p": 0.034, "Br 4p": 0.11}}, "structure": {"cell": {"a": 23.281, "b": 8.429, "c": 7.46}, "sites": [["Rb", "8c", 0.1064, 0.0291, 0], ["Tl", "4a", 0, 0, 0.498], ["Tl", "4b", 0.25, 0.5649, 0.0407], ["Br", "4b", 0.25, 0.5694, 0.4724], ["Br", "8c", 0.017, 0.7493, 0.2487], ["Br", "8c", 0.1242, 0.0675, 0.4956]], "relaxed_in": "r²SCAN+rVV10", "starting_structure": "a calculated one from the Alexandria database"}, "ground_state": {"method": "r²SCAN+rVV10", "program": "our DFT code", "energy_above_hull_meV_per_atom": 88, "magnetic_order": "none"}, "notes_on_the_results": {"notes": ["Part of Tl 6p lies far down, among the s bands, which pull its lower mark down to −15.2 eV, and can pull its centre too, which comes out at −5.69 eV, so neither is given as a value.", "Within 1.5 eV of the Fermi level the density of states, per eV and atom and averaged over about 0.1 eV, is highest (0.72) at −1.15 eV. It stays above half of that from −1.28 to −1.02 eV. Within 1.5 eV of the Fermi level it is lowest (0.000) at the upper end of that range."]}, "run_times": {"this_property": ["Our DFT code, r²SCAN+rVV10 single point with density of states (18 atoms, 5×5×5 k-mesh, 10×10×10 k-mesh for the density of states): 7.5 min on 16 vCPUs (Intel Xeon)."]}}